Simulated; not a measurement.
{"formula": "CuAu12Zn7", "space_group": "R-3", "property": "Bader charges", "method": {"name": "r²SCAN, with Bader's analysis of the density", "program": "our DFT code", "known_error": "In our tests on over 100 crystals, our DFT code's and VASP's mean charges of an element differed by 0.01 e in the median, and by about 0.3 e at most, in perchlorates, where our DFT code's match a calculation with all the electrons."}, "notes": ["Sites are numbered by element in the order of the structure's list, and are given only where an element's atoms differ by 0.05 e or more.", "A Bader charge is not an oxidation state: in a salt it's usually smaller, and in an alloy it also counts how the atoms share the space.", "Our own script averages the atoms' charges, and gives any maximum of the density on a bond between two like atoms of a non-metal or metalloid to those atoms.", "Electrons between the atoms, as in an electride, count as an atom's unless the density has a maximum there.", "The values leave out spin–orbit coupling."], "structure": {"cell": {"a": 11.969, "c": 8.089}, "sites": [["Cu", "3a", 0, 0, 0], ["Au", "18f", 0.0303, 0.2312, 0.5677], ["Au", "18f", 0.0617, 0.2341, 0.914], ["Zn", "3b", 0, 0, 0.5], ["Zn", "18f", 0.054, 0.2209, 0.2412]], "relaxed_in": "r²SCAN", "starting_structure": "a calculated one from the Alexandria database"}, "values": {"mean_charges_e": {"Cu": 0.31, "Au": -0.4, "Zn": 0.63}, "charges_of_unlike_sites_e": {"Au1": -0.43, "Au2": -0.37}, "mean_basin_volumes_Å3": {"Cu": 12.8, "Au": 19.6, "Zn": 12.4}}, "ground_state": {"method": "r²SCAN", "program": "our DFT code", "energy_above_hull_meV_per_atom": 51, "magnetic_order": "none"}, "run_times": {"this_property": ["Our DFT code, r²SCAN single point with Bader charges (20 atoms, 7×7×7 k-mesh): 60 s on 16 vCPUs (Intel Xeon)."]}}